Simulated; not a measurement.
{"formula": "LaPd6In", "space_group": "P4/mmm", "property": "electric field gradients and quadrupole couplings", "method": {"name": "r²SCAN", "program": "our DFT code", "known_error": "In our tests on 74 crystals, 83 quadrupole couplings of various elements lay typically 10% from the measured ones, and within 25% four times in five, though small ones can be far off."}, "notes": ["The gradients are for atoms at rest. Vzz is the tensor's principal value of largest size. A coupling is the size of eQVzz/h, for the isotope's tabulated quadrupole moment Q (Stone, IAEA, INDC(NDS)-0833, 2021). A site's number counts its element's sites in the structure's order.", "Spin–orbit coupling is left out, which can move the gradients at and beside In. In our tests it moved some heavy elements' by next to nothing, and Bi's in Bi₂Se₃ by over half."], "caution": "Some of these results are doubtful; see the notes after them.", "values": {"sites": {"La": {"Vzz_1e21_V_per_m2": -1.56, "asymmetry": 0.0, "isotope": "139La", "quadrupole_coupling_size_MHz": 7.75, "highest_NQR_line_MHz": 1.66}, "Pd1": {"Vzz_1e21_V_per_m2": -16.4, "asymmetry": 0.0, "isotope": "105Pd", "quadrupole_coupling_size_MHz": 262, "highest_NQR_line_MHz": 78.7}, "Pd2": {"Vzz_1e21_V_per_m2": -4.42, "asymmetry": 0.0, "isotope": "105Pd", "quadrupole_coupling_size_MHz": 70.5, "highest_NQR_line_MHz": 21.2}, "Pd3": {"Vzz_1e21_V_per_m2": -9.25, "asymmetry": 0.17, "isotope": "105Pd", "quadrupole_coupling_size_MHz": 148, "highest_NQR_line_MHz": 44.1}, "In": {"Vzz_1e21_V_per_m2": -2.18, "asymmetry": 0.0, "Vzz_axis": "along c", "isotope": "115In", "quadrupole_coupling_size_MHz": 40.6, "highest_NQR_line_MHz": 6.77}}}, "structure": {"cell": {"a": 4.143, "c": 8.068}, "sites": [["La", "1a", 0, 0, 0], ["Pd", "1c", 0.5, 0.5, 0], ["Pd", "1d", 0.5, 0.5, 0.5], ["Pd", "4i", 0, 0.5, 0.2656], ["In", "1b", 0, 0, 0.5]], "relaxed_in": "r²SCAN", "starting_structure": "a calculated one from the Alexandria database"}, "ground_state": {"method": "r²SCAN", "program": "our DFT code", "energy_above_hull_meV_per_atom": 19, "magnetic_order": "none"}, "notes_on_the_results": {"notes": ["By Löwdin's projections, In's p orbital along the axis of Vzz holds 0.66 electrons, and the two across it 0.62 each on average. These counts move charge from anions to cations, so they compare only between sites with like neighbours, and to about 0.03 electron. In our tests an imbalance of under 0.2 electron followed the gradient poorly.", "The gradient at Pd1, Pd2 and Pd3 is what is left of large parts that cancel. In our repeats of gradients over 0.3 × 10²¹ V/m² that passed our other checks, our DFT code's and VASP's sizes differed by over a quarter at 3 of 36 sites of Pd and 12 of 55 of Pt.", "At La, Pd1, Pd2 and Pd3, a coarser mesh of k-points may change the gradient by up to a quarter, or by 0.04 × 10²¹ V/m² where it is small."]}, "run_times": {"this_property": ["Our DFT code, r²SCAN single point with electric field gradients (8 atoms, 2,744 k-points): 17 s on 16 vCPUs (AMD EPYC).", "Our DFT code, r²SCAN single point with electric field gradients (8 atoms, 1,352 k-points): 37 s on 4 vCPUs (AMD EPYC).", "Our DFT code, r²SCAN single point (8 atoms, 648 k-points): 26 s on 4 vCPUs (AMD EPYC).", "Together these used 8.7 vCPU-minutes."]}}